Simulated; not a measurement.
{"formula": "MgIn2O4", "space_group": "Imma", "property": "Seebeck coefficient against doping and temperature", "of": {"carriers": "holes"}, "method": {"name": "Boltzmann equation at a constant relaxation time, on HSE06's bands with spin–orbit coupling, as our own script fitted them to its levels and r²SCAN's", "program": "The DFT code and BoltzTraP2 26.3.1", "known_error": "In our only tests with gaps over 1 eV in r²SCAN, on three oxides and TiCoSb, whose gaps reach 2.2 eV, it fell short of all 14 measured coefficients, typically by a third."}, "notes": ["BoltzTraP2 interpolated the bands from 208 k-points that symmetry leaves distinct, and misses further points near the edges by about 3 meV.", "Each mass is that of one parabolic band with as many holes and the same conductivity or Seebeck coefficient.", "The values without an axis are for grains of all orientations side by side.", "While one sign of carrier conducts, the coefficient depends on how the relaxation time changes with energy, and not on its length. The second set of values has scattering in proportion to the density of states, which in doped crystals missed measurements by more, nearly always falling short, and sometimes had the wrong sign.", "Doping only moves the Fermi level in the static crystal's bands, which is crude at 10²¹ per cm³. Phonon drag and polarons are left out, and whether the crystal can be so doped or so heated isn't calculated.", "The remaining notes are on the crystal's structure and ground state.", "The gap of an oxide of Zn, Cd, In or tetravalent Sn in r²SCAN is often half the real one."], "caution": "Some of these results are doubtful; see the notes after them.", "structure": {"cell": {"a": 6.241, "b": 6.357, "c": 8.847}, "sites": [["Mg", "4c", 0.25, 0.25, 0.25], ["In", "4a", 0, 0, 0], ["In", "4e", 0, 0.25, 0.6308], ["O", "8h", 0, 0.0241, 0.2428], ["O", "8i", 0.2358, 0.25, 0.0119]], "relaxed_in": "r²SCAN", "starting_structure": "a calculated one from the Materials Project"}, "values": {"net_doping_per_cm3": [1e+18, 1e+19, 1e+20, 1e+21], "seebeck_coefficient_microvolt_per_K": {"300 K": [717, 520, 336, 195], "600 K": [849, 651, 453, 261], "900 K": [885, 687, 488, 291]}, "seebeck_coefficient_with_scattering_by_density_of_states_microvolt_per_K": {"300 K": [557, 360, 173, 53], "600 K": [734, 536, 341, 176], "900 K": [820, 622, 425, 240]}, "seebeck_coefficient_by_axis_microvolt_per_K": {"a": {"300 K": [735, 539, 356, 220], "600 K": [869, 671, 473, 280], "900 K": [903, 705, 507, 309]}, "b": {"300 K": [722, 526, 343, 203], "600 K": [858, 659, 462, 270], "900 K": [893, 695, 497, 299]}, "c": {"300 K": [707, 510, 324, 179], "600 K": [832, 634, 437, 245], "900 K": [867, 668, 470, 273]}}, "conductivity_over_relaxation_time_1e18_per_ohm_m_s": {"300 K": [0.0097, 0.097, 0.93, 7.9], "600 K": [0.007, 0.07, 0.69, 6.6], "900 K": [0.006, 0.06, 0.6, 5.8]}, "conductivity_over_relaxation_time_by_axis_1e18_per_ohm_m_s": {"a": {"300 K": [0.0067, 0.067, 0.65, 5.8], "600 K": [0.0058, 0.058, 0.57, 5.7], "900 K": [0.0054, 0.054, 0.54, 5.3]}, "b": {"300 K": [0.0071, 0.071, 0.68, 5.9], "600 K": [0.0054, 0.054, 0.54, 5.2], "900 K": [0.0048, 0.048, 0.48, 4.7]}, "c": {"300 K": [0.015, 0.15, 1.5, 12], "600 K": [0.0097, 0.097, 0.97, 9.0], "900 K": [0.0077, 0.077, 0.77, 7.4]}}, "fermi_level_below_the_valence_band_top_eV": {"300 K": [-0.13, -0.07, -0.01, 0.06], "600 K": [-0.36, -0.24, -0.12, 0.01], "900 K": [-0.6, -0.42, -0.24, -0.06]}, "conductivity_mass_in_electron_masses": {"300 K": [2.9, 2.9, 3.0, 3.6], "600 K": [4.0, 4.0, 4.1, 4.2], "900 K": [4.7, 4.7, 4.7, 4.8]}, "seebeck_mass_in_electron_masses": {"300 K": [5.7, 5.7, 6.3, 9.2], "600 K": [7.8, 7.9, 7.9, 8.0], "900 K": [6.9, 6.9, 6.9, 6.8]}, "highest_power_factor_over_relaxation_time_1e10_W_per_m_K2_s": {"300 K": 30, "600 K": 45, "900 K": 49}, "doping_at_that_power_factor_per_cm3": {"300 K": 1e+21, "600 K": 1e+21, "900 K": 1e+21}, "seebeck_coefficient_at_that_power_factor_microvolt_per_K": {"300 K": 195, "600 K": 261, "900 K": 291}, "gap_of_these_bands_eV": 2.97}, "ground_state": {"method": "r²SCAN", "program": "dft", "energy_above_hull_meV_per_atom": 33, "magnetic_order": "none"}, "notes_on_the_results": {"notes": ["The bands are r²SCAN's, corrected by a fit to HSE06's own levels at 38 k-points. Near the edges the fit misses a point that is left out of it by about 6 meV, on average.", "The bands have a gap of 2.97 eV, against a gap of 2.02 eV in r²SCAN with spin–orbit coupling.", "Within 0.3 eV of their top, the valence bands have maxima at Γ (one valley), at Γ (one valley, 0.05 eV lower), at a point near k = (0.28, 0, 0) (2 valleys, 0.19 eV lower) and at Γ (one valley, 0.26 eV lower). Here k is in the reciprocal axes of the conventional cell. Valleys with a barrier of under 15 meV between them count as one.", "The highest power factor is sought among the dopings of 10¹⁷ to 10²¹ per cm³ that give the coefficient the carriers' own sign, and leave the Fermi level within 0.5 eV of the gap. At 300, 600 and 900 K it is still rising at one of those limits."]}, "run_times": {"this_property": ["r²SCAN+SOC single point with band energies, 6 runs (14 atoms, 4×4×4 k-mesh): from 8 s (bands at 8 k-points) to 17 s (bands at 66 k-points) on 16 vCPUs (AMD EPYC), summing to 78 s.", "Gaussian-process model of a hybrid's correction to the bands, 3 runs: 2 to 3 s each on 4 vCPUs (Intel Xeon), summing to 7 s.", "HSE06+SOC single point with band energies, 2 runs (14 atoms, 3×3×3 k-mesh, light settings): 59 s (bands at 12 k-points) and 67 s (bands at 18 k-points) on 16 vCPUs (AMD EPYC).", "BoltzTraP2, band interpolation and Boltzmann transport (14 atoms, 12 bands, 208 irreducible k-points): 7 s on 4 vCPUs (Intel Xeon).", "BoltzTraP2, band interpolation and search for valleys (14 atoms, 12 bands, 208 irreducible k-points): 3 s on 4 vCPUs (Intel Xeon).", "Together these used 56 vCPU-minutes."]}}